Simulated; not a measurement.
{"formula": "Ca2RhPd3Sn4", "space_group": "P-4m2", "property": "orbital make-up of the electronic states", "method": {"name": "r²SCAN, with Löwdin's projections of the states", "program": "our DFT code", "known_error": "In our tests on 61 crystals, our DFT code and VASP agreed within 0.05 eV on a centre and 1 point on a share nine times in ten, but another choice of orbitals often changes a share by 10 to 60% of itself, and typically moves a centre by 0.1 eV, or by 0.3 for an early metal's d and 0.7 for a metal's p."}, "notes": ["Our DFT code projects the states on free atoms' orbitals, made orthogonal by Löwdin's method, and our own script averages over energy, so counts and shares are approximate.", "A shell's centre is the mean energy of the middle 80% of its filled states, over all its element's atoms, and its marks are the means around their 10% and 90% points. Its count includes its share of the bonds, so a formally empty shell has one too.", "Energies are from the Fermi level, and states are counted down to −12 eV, or −17 for Sn 5s and Sn 5p. A shell may have gaps between its marks, so its centre is a mean and needn't be a level. Weight in a distant band can pull a mark far out, and the centre too.", "Densities of states are of both spins, and are converged to about 5%, except beside narrow peaks and in dips. Those at the Fermi level are averaged over about 0.1 eV, so beside a steep edge they take in its tail.", "The rest of the states lies in shells that aren't named, such as most elements' outer s, or in no orbital, as between the atoms. Most metals' empty p shells aren't projected on, so their neighbours' counts and shares take in part of that weight.", "The empty d shell of Ca is projected on for the shares, and not for the counts.", "The d shell of Ca is wide enough to take in part of the neighbours' states, so its weight at the Fermi level can be too high.", "These states are calculated without spin–orbit coupling, which would split Sn 5p."], "structure": {"cell": {"a": 4.407, "c": 11.274}, "sites": [["Ca", "2g", 0, 0.5, 0.2469], ["Rh", "1a", 0, 0, 0], ["Pd", "1b", 0.5, 0.5, 0], ["Pd", "2g", 0, 0.5, 0.6406], ["Sn", "1c", 0.5, 0.5, 0.5], ["Sn", "1d", 0, 0, 0.5], ["Sn", "2g", 0, 0.5, 0.8723]], "relaxed_in": "r²SCAN", "starting_structure": "a calculated one from the Alexandria database"}, "values": {"filled_shells": {"Rh 4d": {"electrons_per_atom": 8.5, "centre_eV": -2.41, "lower_mark_eV": -4.1, "upper_mark_eV": -1.2}, "Pd 4d": {"electrons_per_atom": 9.4, "centre_eV": -3.48, "lower_mark_eV": -4.7, "upper_mark_eV": -2.1}, "Sn 5s": {"electrons_per_atom": 1.5, "centre_eV": -7.72, "lower_mark_eV": -9.7, "upper_mark_eV": -2.3}, "Sn 5p": {"electrons_per_atom": 2.9, "centre_eV": -3.07, "lower_mark_eV": -5.9, "upper_mark_eV": -0.5}}, "states_at_the_fermi_level_per_eV_per_atom": 0.5, "mean_states_per_eV_per_atom_in_ranges_from_the_fermi_level": {"−1.5 to 0 eV": 0.46, "−0.3 to 0 eV": 0.42, "0 to 0.3 eV": 0.49, "0 to 1.5 eV": 0.44}, "shares_at_the_fermi_level_percent": {"Sn 5p": 39, "Rh 4d": 18, "Pd 4d": 16, "Ca 3d": 14, "Sn 5s": 4, "the rest": 9}, "states_at_the_fermi_level_per_eV_per_atom_of_its_element": {"Ca 3d": 0.36, "Rh 4d": 0.9, "Pd 4d": 0.27, "Sn 5s": 0.047, "Sn 5p": 0.49}}, "ground_state": {"method": "r²SCAN", "program": "our DFT code", "energy_above_hull_meV_per_atom": 33, "magnetic_order": "none"}, "notes_on_the_results": {"notes": ["Within 1.5 eV of the Fermi level the density of states, per eV and atom and averaged over about 0.1 eV, is highest (0.53) at the lower end of that range. Within 1.5 eV of the Fermi level it is lowest (0.35) at the upper end of that range."]}, "run_times": {"this_property": ["Our DFT code, r²SCAN single point with density of states, 2 runs (10 atoms, 256 k-points, 1,350-point k-mesh for the density of states): 36 to 37 s each on 16 vCPUs (AMD EPYC).", "Of these, the runs added for the analysis of the shells (methods run: r²SCAN) used 9.9 vCPU-minutes.", "Of these, the runs added for the analysis of the Fermi level (methods run: r²SCAN) used 9.6 vCPU-minutes.", "A calculation may also rest on runs that weren't added for it."]}}